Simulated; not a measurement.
{"formula": "La3AgIn2", "space_group": "P4/mmm", "property": "relaxed structure and formation energy", "method": {"name": "r²SCAN", "program": "dft", "known_error": "On alloys and other crystals with few anions or none in our tests, it missed measured formation enthalpies by 0.05 eV per atom and volumes by 1.5% on average. Its competing phases and elements may have used any of our builds. Put on one zero, their energies agreed within 0.13 meV per atom in nine of ten, but about one magnetic run in fifty ended in another state."}, "notes": ["A learned potential took the relaxation's first steps, and DFT finished it. No distortion of lower symmetry was looked for, except any that an order of spins or orbitals brings, so the crystal may be unstable against one.", "The hull is built from a list of measured and predicted phases of these elements, in the same method. Most of those were relaxed by a learned potential and then loosely by DFT, which in a few left the potential's cell as it was.", "In our tests the cohesive energies of 22 transition metals missed by 0.4 eV per atom on average, and a compound carries its elements' errors in proportion.", "The states at the Fermi level are averaged over about 0.1 eV.", "A label such as La1 counts that element's sites, in the structure's order.", "The formation energy is relative to double hcp La, fcc Ag and tetragonal In.", "Our list of phases has no other structure of this formula, so none was compared."], "caution": "Some of these results are doubtful; see the notes after them.", "values": {"formation_energy_eV_per_atom": -0.514, "energy_above_hull_meV_per_atom": 19, "cohesive_energy_eV_per_atom": 3.76, "band_gap_eV": 0.0, "states_at_fermi_level_per_eV_per_atom": 0.69, "unenhanced_sommerfeld_coefficient_mJ_per_K2_per_mol_of_atoms": 1.62, "density_g_per_cm3": 6.99, "volume_Å3_per_atom": 29.84, "magnetic_order": "ferromagnetic", "kind_of_order_is_decided_in_this_method": false, "net_moment_μB_per_formula_unit": 0.4, "dimensions_of_bonding": 3, "is_polar": false, "nearest_neighbours_Å": {"La–Ag": 3.32, "La–In": 3.41}, "neighbours": {"La1": "8 In at 3.46 Å and 4 La at 3.76 Å [cuboctahedron]", "La2": "4 Ag at 3.32 Å, 4 In at 3.41 Å and 5 La (4 at 3.76 and 1 at 3.96 Å)", "Ag": "8 La at 3.32 Å and 4 Ag at 3.76 Å", "In": "8 La (4 at 3.41 and 4 at 3.46 Å)"}, "shortest_distances_of_other_pairs_Å": {"In–In": 3.76}, "lowest_mixture_of_other_formulas": [{"formula": "La2Ag2In", "space_group": "Cmmm", "share_of_atoms": 0.417, "formation_energy_eV_per_atom": -0.447, "structure_is_by_analogy": true}, {"formula": "La5In3", "space_group": "I4/mcm", "share_of_atoms": 0.333, "formation_energy_eV_per_atom": -0.547, "structure_is_by_analogy": true}, {"formula": "LaIn", "space_group": "I4/mmm", "share_of_atoms": 0.25, "formation_energy_eV_per_atom": -0.66, "structure_is_from": "our own calculations"}], "energy_above_that_mixture_meV_per_atom": 19}, "structure": {"cell": {"a": 3.76, "c": 12.664}, "sites": [["La", "1a", 0, 0, 0], ["La", "2g", 0, 0, 0.3435], ["Ag", "1d", 0.5, 0.5, 0.5], ["In", "2h", 0.5, 0.5, 0.1747]], "relaxed_in": "r²SCAN", "before_relaxation": {"source": "a calculated one from the Alexandria database", "space_group": "P4/mmm", "cell": {"a": 3.755, "c": 12.699}, "sites": [["La", "1a", 0, 0, 0], ["La", "2g", 0, 0, 0.3436], ["Ag", "1d", 0.5, 0.5, 0.5], ["In", "2h", 0.5, 0.5, 0.1747]]}}, "notes_on_the_results": {"notes": ["The relaxed crystal is itself among the listed phases, one from Alexandria.", "The magnetic order is undecided, since a rougher run with opposed spins, which are slight within the atomic spheres, ended near or below parallel spins and wasn't followed up. DFT often gives a metal weak moments that the real one lacks, so this one's may not be real."]}, "run_times": {"relaxation_and_ground_state": ["The learned potential PET-MAD, first guess at the structure, which DFT may not use (6 atoms): 13 s on 4 vCPUs (Intel Xeon).", "r²SCAN single point, 11 runs: from 10 s (6 atoms, 256 k-points, light settings) to 47 s (12 atoms, 128 k-points, spin-polarised, light settings) on 4 vCPUs (AMD EPYC), summing to 4.6 min.", "r²SCAN relaxation (6 atoms, 196 k-points, spin-polarised, 5 steps): 14 s on 16 vCPUs (AMD EPYC).", "r²SCAN single point with band energies (6 atoms, 484 k-points, bands at 141 k-points, spin-polarised): 17 s on 16 vCPUs (AMD EPYC).", "Together these used 27 vCPU-minutes."]}}